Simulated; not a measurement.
{"formula": "ScVO4", "space_group": "I4_1/amd", "property": "pair of antisites", "of": {"defect": "Sc and V on each other's sites", "ends_as": "another defect, in which an exchanged atom lies far from the site that it was given", "charge": 0}, "method": {"name": "r²SCAN supercell, relaxed in a fixed cell", "program": "dft", "known_error": "It wasn't checked against measurement; in seven tests a larger cell changed it by up to 0.34 eV, and may change it by more where the two atoms aren't neighbours or leave their sites."}, "notes": ["Two nearby atoms of unlike elements, from among Sc and V, were exchanged in a supercell of 96 atoms that repeats every 11.4 Å, and all atoms were relaxed in the fixed cell.", "Only the neutral defect was calculated, though in a crystal with a gap a charged one may cost less.", "The remaining notes are on the crystal's structure and ground state.", "In our tests on thirteen oxides of pentavalent V, the gap in r²SCAN was from 13% narrower than the measured one to 30% wider, and more often wider."], "values": {"energy_to_exchange_two_nearby_atoms_eV": 4.74}, "structure": {"origin_choice": 2, "cell": {"a": 6.78, "c": 6.118}, "sites": [["Sc", "4a", 0, 0.75, 0.125], ["V", "4b", 0, 0.25, 0.375], ["O", "16h", 0, 0.0571, 0.197]], "relaxed_in": "r²SCAN", "starting_structure": "a measured one from the Crystallography Open Database"}, "ground_state": {"method": "r²SCAN", "program": "dft", "energy_above_hull_meV_per_atom": 0, "magnetic_order": "none"}, "notes_on_the_results": {"notes": ["The pair is Sc–V (3.06 Å), whose exchange takes 4.74 eV.", "The exchanged Sc ends 1.0 Å from the site that it was given, so the energy is that of what the swap turns into, and not of a plain pair of antisites. The distances that shorten by 0.4 Å or more, to under 3.6 Å, are 1 O–V from 2.36 to 1.63 Å, 1 O–V from 2.36 to 1.75 Å, 1 Sc–V from 3.72 to 2.81 Å, 1 O–Sc from 3.35 to 2.39 Å and 2 O–Sc from 3.66 to 2.63 Å. Besides, 1 V and 1 Sc move by 0.8 to 1.0 Å.", "The crystal's gap in r²SCAN is 3.02 eV, and the swap leaves 2.0 empty states in it, about 2.3 eV above the valence band, and 2.0 empty states in it, about 2.7 eV above the valence band. Further empty levels lie down to about 0.3 eV under the conduction band, and its filled levels lie up to about 0.2 eV above the valence band.", "A learned potential (PET-OMat) gave DFT its first guess. It also pushed the atoms around this pair to look for other minima, and the lowest that it reached in that way led DFT to the form that counts."]}, "run_times": {"this_property": ["The learned potential PET-OMat, relaxations of a supercell with an antisite pair (96 atoms, 1 defect position): 3.7 min on 16 vCPUs (AMD EPYC).", "r²SCAN relaxation in a fixed cell, 2 runs (96 atoms, 4 k-points): 83 s (5 steps) and 7.2 min (28 steps) on 16 vCPUs (AMD EPYC).", "r²SCAN single point, 3 runs (96 atoms): from 61 s (4 k-points, spin-polarised) to 3.1 min (3×3×3 k-mesh) on 16 vCPUs (AMD EPYC), summing to 5.5 min.", "r²SCAN single point, 2 runs (12 atoms): 5 s (32 k-points) and 6 s (6×6×6 k-mesh) on 4 vCPUs (AMD EPYC).", "Together these used 4.8 vCPU-hours.", "Its runs, timed or not, include those on the perfect crystal."]}}